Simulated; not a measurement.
{"formula": "ScMgPd", "space_group": "I4mm", "property": "electric field gradients and quadrupole couplings", "method": {"name": "r²SCAN", "program": "our DFT code", "known_error": "In our tests on 74 crystals, 83 quadrupole couplings of various elements lay typically 10% from the measured ones, and within 25% four times in five, though small ones can be far off."}, "notes": ["The gradients are for atoms at rest. Vzz is the tensor's principal value of largest size. A coupling is the size of eQVzz/h, for the isotope's tabulated quadrupole moment Q (Stone, IAEA, INDC(NDS)-0833, 2021).", "The gradient at Pd is what is left of large parts that cancel. In our repeats of gradients over 0.3 × 10²¹ V/m² that passed our other checks, our DFT code's and VASP's sizes differed by over a quarter at 3 of 36 sites of Pd and 12 of 55 of Pt."], "caution": "Some of these results are doubtful; see the notes after them.", "values": {"sites": {"Sc": {"Vzz_1e21_V_per_m2": 2.45, "asymmetry": 0.0, "Vzz_axis": "along c (towards a neighbouring Mg)", "isotope": "45Sc", "quadrupole_coupling_size_MHz": 13.0, "highest_NQR_line_MHz": 2.79}, "Mg": {"Vzz_1e21_V_per_m2": 0.14, "asymmetry": 0.0, "isotope": "25Mg", "quadrupole_coupling_size_MHz": 0.683, "highest_NQR_line_MHz": 0.205}, "Pd": {"Vzz_1e21_V_per_m2": -3.16, "asymmetry": 0.0, "isotope": "105Pd", "quadrupole_coupling_size_MHz": 50.5, "highest_NQR_line_MHz": 15.1}}}, "structure": {"cell": {"a": 3.397, "c": 9.864}, "sites": [["Sc", "2a", 0, 0, 0], ["Mg", "2a", 0, 0, 0.2961], ["Pd", "2a", 0, 0, 0.6422]], "relaxed_in": "r²SCAN", "starting_structure": "a calculated one from the Alexandria database"}, "ground_state": {"method": "r²SCAN", "program": "our DFT code", "energy_above_hull_meV_per_atom": 49, "magnetic_order": "none"}, "notes_on_the_results": {"notes": ["At Mg and Pd, a coarser mesh of k-points may change the gradient by up to a quarter, or by 0.04 × 10²¹ V/m² where it is small.", "The remaining notes are on the crystal's structure and ground state.", "Another structure of this formula, one built by analogy with a form of ScPdZn, in space group Cmcm, lies 47 meV per atom below the crystal."]}, "run_times": {"this_property": ["Our DFT code, r²SCAN single point with electric field gradients (3 atoms, 18,432 k-points): 11 s on 16 vCPUs (AMD EPYC).", "Our DFT code, r²SCAN single point with electric field gradients (3 atoms, 6,912 k-points): 22 s on 4 vCPUs (Intel Xeon).", "Together these used 4.4 vCPU-minutes."]}}